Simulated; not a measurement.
{"formula": "Cs3AlTe3", "space_group": "P2_1/c", "property": "refractive index and optical absorption", "method": {"name": "r²SCAN+rVV10 by independent particles, moved to HSE06's gap, without excitons, local fields, phonons or spin–orbit coupling", "program": "dft", "known_error": "In our tests on 54 crystals with direct gaps over 1.2 eV, it missed the refractive index measured below the gap by 3% on average, while Abbe numbers were about a quarter too high, and absorption near the edge was often only half the measured."}, "notes": ["If p, d or f levels of Te form a band edge, spin–orbit coupling mixes them, which can brighten a weak or forbidden transition, though not one that parity forbids, and can shrink the spread between polarisations.", "The onsets share the error of HSE06's gap. In our tests on 150 semiconductors to which it gave 1 to 4 eV, HSE06 missed the measured gap by 0.3 eV on average, and was up to about 1 eV too narrow in ionic ones.", "Coordinates of k are in the reciprocal axes of the conventional cell.", "The remaining notes are on the crystal's structure and ground state.", "The gap in r²SCAN+rVV10 is typically 20 to 30% too narrow, by our tests.", "With spin–orbit coupling a gap in r²SCAN+rVV10 is usually too narrow, so it needn't be nearer the real one than the gap without."], "caution": "Some of these results are doubtful; see the notes after them.", "values": {"refractive_index_at_long_wavelengths": 2.12, "electronic_permittivity": 4.5, "refractive_index_at_589_nm": 2.25, "refractive_index_at_589_nm_by_polarisation": {"along b": 2.22, "nearly perpendicular to the bc plane": 2.24, "at 3° from c": 2.28}, "birefringence_at_long_wavelengths": 0.048, "birefringence_at_589_nm": 0.061, "abbe_number": 12, "onset_of_direct_absorption_at_1_per_μm_eV": 3.36, "onset_above_band_gap_eV": 0.29, "onset_of_direct_absorption_at_10_per_μm_eV": 3.68, "direct_absorption_at_589_nm_per_μm": 0, "efficiency_of_an_ideal_solar_cell_0.5_μm_thick_by_direct_absorption_percent": 2.0}, "structure": {"cell": {"a": 9.04, "b": 14.28, "c": 11.875, "beta": 125.96}, "sites": [["Cs", "4e", 0.1239, 0.1232, 0.4896], ["Cs", "4e", 0.1445, 0.0825, 0.8861], ["Cs", "4e", 0.3795, 0.6853, 0.5879], ["Al", "4e", 0.4304, 0.0602, 0.3401], ["Te", "4e", 0.1405, 0.1659, 0.1925], ["Te", "4e", 0.3595, 0.6099, 0.8887], ["Te", "4e", 0.3865, 0.5634, 0.2656]], "relaxed_in": "r²SCAN+rVV10", "starting_structure": "a measured one from the Crystallography Open Database"}, "ground_state": {"method": "r²SCAN+rVV10", "program": "dft", "energy_above_hull_meV_per_atom": 0, "magnetic_order": "none"}, "notes_on_the_results": {"notes": ["Every transition is moved up by 0.44 eV, which makes the least direct gap 3.14 eV, as in HSE06. The band gap in HSE06 is 3.07 eV, and without phonons nothing is absorbed between the two.", "The transition across r²SCAN+rVV10's least direct gap, at a point near k = (0.09, 0, −0.13), is weak: its Kane energy 2|p|²/m is 0.03 eV, as a mean over polarisations. That is summed over the 2 transitions within about 0.03 eV of the lowest. The first transition at that point whose mean Kane energy is 1 eV or more lies 0.33 eV higher.", "Some polarisation reaches 1 per μm at 3.30 eV, and at 3.39 eV all of them do, a spread of 0.10 eV. The first polarisation lies at 10° from c and the last at 51° from a, 85° apart.", "Up to 10 eV, the mean ε₂, smoothed by 0.1 eV, has a peak of 8.5 at 5.8 eV.", "Sunlight (AM1.5G) offers 1.5 mA/cm² above the band gap of 3.07 eV, of which a film 500 nm thick on a mirror, with no reflection at its front, absorbs 0.8 by direct transitions. With only the radiative loss of a perfect absorber with that gap, a film's efficiency would be 2.0%.", "Spin–orbit coupling, which is left out, narrows the least direct gap by 0.15 eV, and may move the onsets by as much.", "The remaining notes are on the crystal's structure and ground state.", "The ground state's band edges weren't searched for again with spin–orbit coupling, so its gap with that may be too wide."]}, "run_times": {"this_property": ["HSE06 single point with band energies (28 atoms, 4 k-points, bands at 7 k-points): 53 s on 32 vCPUs (AMD EPYC).", "r²SCAN+rVV10 single point with independent-particle optics (28 atoms, 12 k-points, 359 bands, k·p interpolation between the k-points): 83 s on 16 vCPUs (AMD EPYC).", "r²SCAN+rVV10 single point with independent-particle optics (28 atoms, 12 k-points, 1 k-point for the optics, 77 empty bands): 43 s on 16 vCPUs (AMD EPYC).", "Together these used 62 vCPU-minutes."]}}